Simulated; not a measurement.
{"subject": "Diffusion of one N adatom on Ir(110)", "series": ["Adatoms on Ir(110), in which the adatom changes", "N adatoms on metals' fcc (110) faces, in which the substrate's metal changes"], "substrate": "The cell has Ir₈₄ and one adatom, in 10.83 × 11.49 Å at 90°, and is 23.6 Å high. It was cut from the fcc crystal (a = 3.830 Å in PBEsol), with close-packed rows along x, and its lowest 36 atoms are held. The clean slab was relaxed in each semilocal method, also from one random shake, which found nothing lower by over 0.02 eV. No other reconstruction was tried, whatever the real face does.", "method": {"PBEsol": "Plane-wave PAW in the DFT code, with a cutoff of 510 eV (the middle of a smooth one), 3 × 3 k-points centred on Γ, Gaussian smearing of 0.15 eV extrapolated to zero, and a dipole correction. Sites and saddles were run without spin, unless a test of each found a lower magnetic state. Each site and saddle is converged to 0.03 eV/Å on DFT's own forces, and each saddle's DFT curvature along its path is negative or nearly zero, unless a doubt says otherwise. Forces had an SCF tolerance of 1e-6 eV an atom, which is looser than the default. Each energy had the default, and the program's search for lower electronic states. In a magnetic slab that search keeps the order of the slab's moments.", "r²SCAN+rVV10": "Converged in the same way at its own lattice constant (+0.1%), with a cutoff of 570 eV. Its points began at PBEsol's, and it had no search of its own for other sites or paths.", "RPBE": "Converged in the same way at its own lattice constant (+1.5%), with a cutoff of 510 eV. Its points began at PBEsol's, and it had no search of its own for other sites or paths.", "search": "The learned potential PET-MAD-S v1.6.0, corrected to this case's 22 PBEsol points, proposed the structures. From 9 unlike places it found 5 sites and traced 7 paths between sites. Exchange with the surface's atoms isn't covered. Every energy here is DFT's, but which sites a saddle joins, and the stability of each point in other directions, rest on that corrected potential.", "left_out": "The energies have no zero-point or thermal part, and no spin–orbit coupling. The cell is neutral, and the surface has no defects but those named."}, "known_errors": ["Against 87 measured barriers on flat faces, mostly of metals, r²SCAN+rVV10's median error is 26% (0.08 eV), more often too high than too low, which misses our mark of 20%. Between cases that share an adatom or a substrate and differ by over 0.1 eV, it has the right order in 169 of 186 pairs, with a mean error of 47% of the mean difference. The measurements have errors too, and those of different laboratories sometimes differ severalfold. On the 67 that all three have, the median errors are 25% in r²SCAN+rVV10, 26% in PBEsol and 19% in RPBE.", "Against 26 measured adsorption energies of metal atoms, nearly all on metals, r²SCAN+rVV10's median error is 26% (0.53 eV; always guessing the measured median gives 15%), and it binds too strongly in 21. That misses our mark of 10%.", "A harder search from other starts, begun on another potential, was made for 24 random cases of this sort. It changed none of 31 barriers by over 0.03 eV, and 2 more had a value in only one of the searches. Rearranged structures are only met by chance, and it met one over 0.1 eV below the usual search's lowest in 1 of those cases. In one its lowest site was 1.6 eV (20%) higher.", "In 15 random cases on flat metals, two more layers with a finer k-mesh and more vacuum changed barriers by a mean of 0.01 eV (2% of their mean size) and at most 0.03 eV, and adsorption energies by a mean of 0.04 eV (1% or less of their mean size) and at most 0.14 eV. In 1 case the larger cell gave no barrier. In one more the two cells' lowest sites were unlike structures, 2.8 eV apart.", "In 11 random cases on flat metals, a wider cell changed barriers by a mean of 0.01 eV (3% of their mean size) and at most 0.07 eV, and adsorption energies by a mean of 0.04 eV (1% of their mean size) and at most 0.11 eV. In one more the two cells' lowest sites were unlike structures, 1.1 eV apart."], "meanings": "An adsorption energy is from the clean slab and the free atom, and is negative where the atom binds. A barrier for hopping is the highest saddle on the lowest route that was found from the adatom's lowest site to a copy of it, less that site's energy. A structure counts as rearranged, and not as a site, if an atom of the slab has left its place, or if the adatom lies over 2 Å below where it would touch the slab from above (by covalent radii).", "doubts": ["Some of these results are doubtful; see the notes after them."], "energies_eV": {"barrier for hopping, in the easiest direction": {"PBEsol": 1.198, "r²SCAN+rVV10": 1.082, "RPBE": 0.962}, "barrier for hopping, in any other direction": {"PBEsol": 1.215, "r²SCAN+rVV10": 1.262, "RPBE": 1.334}, "adsorption energy": {"PBEsol": -6.272, "r²SCAN+rVV10": -5.525, "RPBE": -5.432}}, "agreement_between_methods": ["The barrier for hopping spans 0.236 eV among these 3 methods, or 22% of their mean size.", "The adsorption energy spans 0.840 eV among these 3 methods, or 15% of their mean size.", "They agree on the sign of each energy that more than one of them gives."], "rates_per_second": {"about": "At 25, 100, 250 and 400 °C, for crossing one copy of that saddle from the site that its barrier counts from, by transition-state theory with no tunnelling or recrossing. Every method takes PBEsol's prefactors, which treat the adatom alone, on a held slab, as a quantum harmonic oscillator. The prefactors haven't been checked against measurements, and an error of 0.1 eV in a barrier changes a rate 49-fold at 25 °C and 5.6-fold at 400 °C.", "hopping, in the easiest direction": {"prefactor": "1.6e13, 1.6e13, 1.7e13, 1.7e13 (from vibrations of 6.8, 16.7 and 20.5 THz at the site, and 4.6 and 29.4 THz across the saddle)", "PBEsol": "9.1e-8, 1.1e-3, 4.8e1, 1.8e4", "r²SCAN+rVV10": "8.3e-6, 4.0e-2, 6.3e2, 1.3e5", "RPBE": "8.9e-4, 1.7e0, 9.0e3, 1.1e6", "fastest_over_slowest": "9.8e3, 1.5e3, 1.9e2, 58"}, "hopping, in any other direction": {"prefactor": "1.6e13, 1.5e13, 1.3e13, 1.3e13 (from vibrations of 6.8, 16.7 and 20.5 THz at the site, and 11.3 and 17.3 THz across the saddle)", "PBEsol": "4.7e-8, 5.7e-4, 2.6e1, 1.0e4", "r²SCAN+rVV10": "7.6e-9, 1.3e-4, 9.2e0, 4.5e3", "RPBE": "4.6e-10, 1.4e-5, 1.9e0, 1.3e3", "fastest_over_slowest": "1.0e2, 40, 14, 7.8"}}, "routes_in_PBEsol": {"barrier for hopping, in the easiest direction": "The route runs along the close-packed rows. On the corrected potential the route has 2 moves, of 1.5 and 1.5 Å, and advances by (2.7, 0.0) Å.", "barrier for hopping, in any other direction": "The route runs across the close-packed rows. On the corrected potential the route has 2 moves, of 2.2 and 2.2 Å, and advances by (0.0, 3.8) Å."}, "sites_and_saddles_in_PBEsol": {"lowest site": {"place": "a short bridge, on a row", "nearest_neighbours_A": "2 Ir at 1.83", "height_over_the_clean_slab's_outermost_atom_A": 1.27, "most_displaced_atom_of_the_slab": "Ir, by 0.09 Å", "adatom's_Bader_charge_e": -0.67, "adatom's_Hirshfeld_moment_muB": 0.0, "change_in_the_work_function_eV": 0.16, "atoms_around_the_adatom_A": "N 0.00 0.00 0.00; Ir 1.40 0.00 -1.19; Ir -1.40 0.00 -1.19; Ir 0.00 1.96 -2.50; Ir 0.00 -1.96 -2.50; Ir 1.34 0.00 -3.84; Ir -1.34 0.00 -3.84; Ir 2.71 1.92 -2.43; Ir -2.71 1.92 -2.43; Ir 2.71 -1.93 -2.43; Ir -2.71 -1.93 -2.43"}, "saddle of the hop in the easiest direction": {"energy_over_the_lowest_site_eV": 1.198, "place": "0.5 Å from the site atop an atom", "nearest_neighbours_A": "1 Ir at 1.67", "height_over_the_clean_slab's_outermost_atom_A": 1.79, "most_displaced_atom_of_the_slab": "Ir, by 0.20 Å", "adatom's_Bader_charge_e": -0.48, "adatom's_Hirshfeld_moment_muB": 0.0, "change_in_the_work_function_eV": 0.17, "adatom's_rough_share_of_the_motion_along_the_path": 0.92, "atoms_around_the_adatom_A": "N 0.00 0.00 0.00; Ir 0.50 0.00 -1.59; Ir -2.33 0.00 -1.77; Ir -0.87 -1.90 -2.98; Ir -0.87 1.90 -2.98; Ir 3.24 0.00 -1.79; Ir 1.82 -1.89 -2.96; Ir 1.82 1.90 -2.96"}, "saddle of the hop in another direction": {"energy_over_the_lowest_site_eV": 1.215, "place": "0.5 Å from a hollow of the trough", "nearest_neighbours_A": "1 Ir at 1.97, 1 Ir at 1.98", "height_over_the_clean_slab's_outermost_atom_A": 0.7, "most_displaced_atom_of_the_slab": "Ir, by 0.08 Å", "adatom's_Bader_charge_e": -0.74, "adatom's_Hirshfeld_moment_muB": 0.0, "change_in_the_work_function_eV": 0.07, "adatom's_rough_share_of_the_motion_along_the_path": 0.84, "atoms_around_the_adatom_A": "N 0.00 0.00 0.00; Ir 0.43 0.28 -1.90; Ir -0.95 -1.59 -0.68; Ir -0.93 2.11 -0.67; Ir 1.76 -1.63 -0.67; Ir 1.82 2.23 -0.70; Ir -2.35 0.28 -1.93; Ir 3.15 0.28 -1.89; Ir -0.97 -1.66 -3.32; Ir 0.39 -3.55 -1.87; Ir -0.95 2.17 -3.31; Ir -3.67 -1.65 -0.70; Ir 1.75 -1.63 -3.31"}, "other site 1": {"energy_over_the_lowest_site_eV": 1.16, "place": "the site atop an atom", "nearest_neighbours_A": "1 Ir at 1.66", "height_over_the_clean_slab's_outermost_atom_A": 1.91, "most_displaced_atom_of_the_slab": "Ir, by 0.25 Å", "adatom's_Bader_charge_e": -0.46, "adatom's_Hirshfeld_moment_muB": 0.0, "change_in_the_work_function_eV": 0.16, "atoms_around_the_adatom_A": "N 0.00 0.00 0.00; Ir -0.02 0.00 -1.66; Ir 2.78 0.00 -1.90; Ir -2.81 0.00 -1.90; Ir 1.32 1.88 -3.07; Ir 1.32 -1.89 -3.07; Ir -1.36 1.88 -3.07; Ir -1.36 -1.89 -3.07"}}, "clean_surface": {"work_function_eV": {"PBEsol": 5.07, "r²SCAN+rVV10": 5.05, "RPBE": 4.83}, "top_layer's_d_band_centre_from_the_Fermi_level_eV": {"PBEsol": {"Ir": -2.09}}, "largest_Hirshfeld_moment_of_an_atom_muB": {"PBEsol": 0.0, "r²SCAN+rVV10": 0.41, "RPBE": 0.0}}, "free_atom": {"moment_muB": {"PBEsol": 3.0, "r²SCAN+rVV10": 3.0, "RPBE": 3.0}}, "notes_on_the_results": {"doubts": ["For the lowest site, saddle of the hop in the easiest direction, saddle of the hop in another direction and clean slab, the program warned in r²SCAN+rVV10 that it couldn't confirm the electronic state as the lowest.", "The clean slab is magnetic in r²SCAN+rVV10 (up to 0.41 μB on an atom), but not in PBEsol and RPBE. That magnetism may be an error of the functional, which its values then carry."]}, "run_times": ["r²SCAN+rVV10 relaxation of a bulk metal in the DFT code (1 atoms): 12 s on 8 vCPUs (AMD EPYC).", "r²SCAN+rVV10 relaxation of a clean slab (84 atoms): 2,723 s on 16 vCPUs (AMD EPYC).", "PBEsol relaxation of a bulk metal in the DFT code (1 atoms): 8 s on 8 vCPUs (AMD EPYC).", "PBEsol relaxation of a clean slab, 2 runs (84 atoms): 101 to 340 s each on 16 vCPUs (AMD EPYC).", "search for sites and paths on the learned potential PET-MAD-S v1.6.0 (85 atoms): 390 s on 8 vCPUs (AMD EPYC).", "PBEsol single points that steer the search in the DFT code, 4 runs (85 atoms): 10 to 18 s each on one H100.", "search for sites and paths on the learned potential PET-MAD-S v1.6.0, corrected to the DFT points so far, 3 runs (85 atoms): 276 to 399 s each on 8 vCPUs (AMD EPYC, Intel Xeon).", "PBEsol points that settle a minimum, and its search for lower states, in the DFT code, 2 runs (85 atoms): 51 to 56 s each on one H100.", "PBEsol points that settle a saddle, and its search for lower states, in the DFT code, 2 runs (85 atoms): 45 to 48 s each on one H100.", "PBEsol single point of a clean slab, with the search for lower states, in the DFT code (84 atoms): 38 s on one H100.", "PBEsol states of a free atom in the DFT code (1 atoms): 15 s on 8 vCPUs (AMD EPYC).", "PBEsol single points for the adatom's vibrations in the DFT code, 3 runs (85 atoms): 22 to 30 s each on one H100.", "r²SCAN+rVV10 single point of a clean slab, with the search for lower states, in the DFT code (84 atoms): 2,561 s on 16 vCPUs (AMD EPYC).", "r²SCAN+rVV10 states of a free atom in the DFT code (1 atoms): 46 s on 8 vCPUs (AMD EPYC).", "r²SCAN+rVV10 points that settle a minimum, and its search for lower states, in the DFT code (85 atoms): 99 s on one H100.", "r²SCAN+rVV10 points that settle a saddle, and its search for lower states, in the DFT code, 2 runs (85 atoms): 129 to 171 s each on one H100.", "RPBE relaxation of a bulk metal in the DFT code (1 atoms): 9 s on 8 vCPUs (AMD EPYC).", "RPBE relaxation of a clean slab, 2 runs (84 atoms): 121 to 388 s each on 16 vCPUs (AMD EPYC).", "RPBE single point of a clean slab, with the search for lower states, in the DFT code (84 atoms): 30 s on one H100.", "RPBE states of a free atom in the DFT code (1 atoms): 16 s on 8 vCPUs (AMD EPYC).", "RPBE points that settle a minimum, and its search for lower states, in the DFT code (85 atoms): 37 s on one H100.", "RPBE points that settle a saddle, and its search for lower states, in the DFT code, 2 runs (85 atoms): 45 to 61 s each on one H100."]}